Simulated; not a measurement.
{"series": "The resistance of grain boundaries in Cu (fcc): the misorientation of the (113) twin, on other planes through [1-10]", "what_changes": "the plane's inclination to (113). A member keeps its usual name, which may be another description of the same boundary.", "about": "These values are gathered from the members' own records, and the series may have further members that aren't given here. A pair of members is compared in the methods that have both. The methods disagree on it if two put it in opposite orders, each by more than any stated margin, and it's otherwise too close to tell if one is within that margin. Signs are counted likewise. A percentage is null where the mean size is within the margin. Agreement between methods doesn't show that they're right.", "quantities": [{"quantity": "the specific resistance at 300 K, in fΩ m²", "methods_and_checks": ["Landauer transmission from plane-wave DFT, in r²SCAN, PBEsol and LAK (the meta-GGA of Lebeda, Aschebrock and Kümmel), across one flat, ordered boundary that r²SCAN relaxed from potentials' proposals. The resistance leaves out the perfect crystals' ballistic one. This method missed its lab check. As a share of what measured polycrystals show for each boundary crossed, which is itself uncertain by up to twofold, the median resistance of clean coincidence boundaries was about 90% in Al, 20% in Cu and 20% in Ni. Against less certain measurements it was about 50% in Au and 80% in Mo. Aluminium's coherent twin resisted 9 times as much as in its one measurement, in each of two programs. Earlier studies by this method missed too, as real boundaries in bulk metals resisted more than the calculated ones."], "members": [{"member": "Σ11 (113)[1-10] symmetric tilt boundary, at 0°", "r²SCAN": 0.065, "PBEsol": 0.065, "LAK": 0.067}, {"member": "Σ11 (554)/(-1-18)[1-10] asymmetric tilt boundary, at 35.3°", "note": "The bicrystal in which it was searched was distorted even in its grains' middles, so thicker grains may have another form. An atom moved by 0.2 Å in the last relaxation, so this form differs from the bicrystal's.", "r²SCAN": 0.154, "PBEsol": 0.154, "LAK": 0.158}, {"member": "Σ11 (995)/(-3 -3 13)[1-10] asymmetric tilt boundary, at 43.3°", "note": "The bicrystal in which it was searched was distorted even in its grains' middles, so thicker grains may have another form. An atom moved by 0.2 Å in the last relaxation, so this form differs from the bicrystal's.", "r²SCAN": 0.156, "PBEsol": 0.155, "LAK": 0.16}, {"member": "Σ11 (441)/(-2-25)[1-10] asymmetric tilt boundary, at 54.7°", "note": "Few or none of the search's random starts led straight to this form, so a lower one may well exist. A lower candidate was set aside, since its grains had distorted to their middles or its relaxation hadn't ended. The bicrystal in which it was searched was distorted even in its grains' middles, so thicker grains may have another form. An atom moved by 0.2 Å in the last relaxation, so this form differs from the bicrystal's.", "r²SCAN": 0.163, "PBEsol": 0.16, "LAK": 0.169}, {"member": "Σ11 (77-1)/(-5-57)[1-10] asymmetric tilt boundary, at 70.5°", "note": "Few or none of the search's random starts led straight to this form, so a lower one may well exist. The bicrystal in which it was searched was distorted even in its grains' middles, so thicker grains may have another form.", "r²SCAN": 0.187, "PBEsol": 0.185, "LAK": 0.192}, {"member": "Σ11 (332)[1-10] symmetric tilt boundary, at 90°", "r²SCAN": 0.185, "PBEsol": 0.184, "LAK": 0.188}], "agreement": {"margin": 0.005, "all methods": {"on_each_member's_sign": {"agree": 6, "disagree": 0}, "on_each_pair's_order": {"agree": 12, "disagree": 0, "too_close_to_tell": 3}}, "PBEsol against r²SCAN": {"on_each_member's_sign": {"agree": 6, "disagree": 0}, "on_each_pair's_order": {"agree": 12, "disagree": 0, "too_close_to_tell": 3}, "mean_difference": -0.00117, "mean_absolute_difference_as_percent_of_the_mean_size": 0.8, "mean_absolute_difference_in_changes_between_members_as_percent_of_their_mean_size": 3.0}, "LAK against r²SCAN": {"on_each_member's_sign": {"agree": 6, "disagree": 0}, "on_each_pair's_order": {"agree": 13, "disagree": 0, "too_close_to_tell": 2}, "mean_difference": 0.004, "mean_absolute_difference_as_percent_of_the_mean_size": 2.6, "mean_absolute_difference_in_changes_between_members_as_percent_of_their_mean_size": 3.7}}}]}